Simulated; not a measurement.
{"material": "amorphous SiO₂/largely crystalline HfO₂ with an oxide layer of 50% B and 50% Sr", "family": "dipole layers between amorphous silica and largely crystalline hafnia", "design": {"dopant": "B", "codopant": "Sr", "share": 50}, "added_cations_1e14_per_cm2": {"B": 3.63, "Sr": 3.63}, "method": "Learned potentials made this structure. NEP89 quenched the two films, and PET-MAD relaxed them, and then, with every mass set to 25 u, melted the middle of the stack at 5000 K, held it at 3200 K for 4.5 ps, cooled it to 1400 K in 9 ps and then to 100 K, and relaxed it. r²SCAN at 500 eV (PAW, Γ point, dipole correction) then relaxed it for up to 12 steps, towards 0.12 eV/Å. Atoms tagged 0 stayed where the potentials put them, and those tagged 2 moved as one body. The undoped stacks' and crystalline oxides' values were calculated beforehand in the DFT code, with the same PAW files. A threshold shift is the vacuum step of a blank, which is the same stack with a layer of HfO₂, less this stack's.", "check_against_measurements": "This method missed its check: for six elements, differences between mean shifts were 0.32 V off, where 0.25 was allowed and predicting no change gives 0.44. That supports a large change's direction, and not its size. The other quantities are unchecked. No measured shift was compared for B. Measured with Sr alone, in other stacks: the most negative of five caps of unknown dose (Kirsch et al., Applied Physics Letters, 2008), whose shifts were 0.25 to 0.6 V in size (Sivasubramani et al., VLSI Symposium 2007).", "limits": "There is no silicon channel, gate metal or fixed charge, and the layer was put at the interface by hand. The potentials have no explicit long-range electrostatics. PET-MAD's energies favour large dipoles more than r²SCAN's do, so it probably exaggerates differences between layers. The slab's free faces can set its gap. The melt's height is fixed by an assumed volume for each oxide, which the added thickness mostly repeats.", "note": "This is one small glass. Its step scatters from glass to glass by 0.6 to 1.2 V, depending on the layer, so only the mean of many is a prediction. A state's shares are as the DFT code divides it among the atoms, and another division would give other shares.", "zero_of_the_shifts": "The blank only adds HfO₂ to HfO₂, which should shift nothing, yet its vacuum step lies 0.26 ± 0.05 V from that of the stack with no layer, for an unknown cause. So the zero of these shifts is unsure by about that much, and those from the blank were mostly more negative than the measured ones.", "threshold_shift_of_all_cells_V": {"mean": -0.779, "standard_error": 0.09, "cells": 127, "mean_from_the_stack_with_no_layer": -0.516}, "r2SCAN": {"vacuum_step_hafnia_less_silica_eV": -0.994, "slab_gap_eV": 4.198, "highest_filled_state_shares": {"Si": 0.01, "O": 0.93, "Hf": 0.0, "B": 0.03, "Sr": 0.03}, "lowest_empty_state_shares": {"Si": 0.0, "O": 0.38, "Hf": 0.62, "B": 0.0, "Sr": 0.0}, "threshold_shift_V": -0.938, "largest_force_left_eV_per_angstrom": 0.144, "dopants": {"B": {"effective_coordination_number": 2.9, "oxygen_bond_angstrom": 1.37, "share_of_its_oxygens_on_Si": 0.58, "share_of_its_oxygens_on_Hf": 0.25}, "Sr": {"effective_coordination_number": 5.44, "oxygen_bond_angstrom": 2.552, "share_of_its_oxygens_on_Si": 0.6, "share_of_its_oxygens_on_Hf": 0.5}}, "Si_O_Si_bridges": 40, "oxygens_on_one_Si": 16, "O_O_bonds": 0}, "structure_from_the_learned_potentials": {"cell_angstrom": [10.5, 10.5, 29.0], "elements": "Si O O O O Si Si O O O Si O Si O O Si Si O Si Si O O O O O O O Si O O Si O O O O O O O Si O Si Si O O Si O Si O O O O Si O O O O Si O O O Si O O Si O O Si O O Si Si Si O Hf Hf O O O O O O O O Hf O Hf O O O O O Hf O Hf O Hf O O O O O Hf Hf O O Hf Hf O O O O O Hf Hf O O O O Hf Hf O O O O Hf Hf O O O O Hf Hf O O Hf Hf O Hf Hf O O O Hf O B O O B Sr Sr B Sr O Sr O O O O O B O O", "tags": "000001011011011100101010101100101100001101100101011011011110000110100100221222121111112221212121122121112212111222111122122112111222222112212211111111111111111111", "positions_angstrom": [[2.89, 8.423, 5.934], [7.888, 6.806, 6.282], [8.286, 2.009, 7.26], [9.665, 8.575, 5.786], [4.387, 8.602, 5.359], [7.507, 0.925, 15.634], [6.776, 9.222, 8.815], [4.303, 3.573, 9.845], [0.825, 5.918, 13.183], [8.072, 8.752, 7.952], [0.822, 9.261, 12.659], [0.911, 6.495, 16.2], [1.938, 3.24, 7.001], [7.123, 0.178, 9.347], [8.749, 6.525, 13.015], [8.89, 5.098, 10.002], [1.843, 8.073, 8.475], [3.144, 2.26, 6.521], [10.233, 6.598, 12.268], [1.388, 6.0, 6.476], [6.112, 1.988, 10.788], [4.971, 0.527, 5.769], [2.244, 8.464, 12.767], [1.742, 9.541, 5.577], [9.126, 3.486, 9.852], [8.966, 5.626, 8.47], [10.068, 5.799, 10.842], [7.326, 5.927, 12.473], [0.643, 9.047, 7.934], [0.4, 2.81, 6.697], [9.733, 2.033, 10.153], [2.182, 4.626, 6.238], [7.544, 5.366, 10.935], [6.759, 4.861, 13.531], [7.006, 9.18, 5.524], [5.868, 2.868, 6.213], [1.496, 6.551, 8.007], [10.315, 5.756, 6.178], [3.029, 7.861, 11.472], [6.486, 8.18, 9.993], [8.16, 8.385, 6.357], [7.148, 0.712, 10.845], [6.459, 0.098, 14.741], [10.125, 0.452, 6.306], [8.85, 5.644, 6.847], [2.215, 4.492, 10.967], [0.329, 9.528, 6.396], [2.233, 8.091, 10.054], [4.987, 1.571, 8.272], [8.66, 1.198, 11.063], [3.429, 6.339, 11.844], [9.874, 1.693, 7.278], [1.252, 0.073, 11.768], [4.401, 8.73, 11.429], [2.157, 7.042, 5.499], [6.428, 7.352, 12.494], [5.985, 8.547, 11.493], [9.202, 4.743, 15.343], [10.387, 8.19, 11.862], [5.635, 9.435, 7.689], [4.702, 1.822, 6.68], [6.578, 3.609, 8.574], [3.113, 8.473, 7.551], [10.03, 5.636, 16.407], [7.0, 0.906, 17.249], [1.97, 3.516, 8.586], [2.712, 3.308, 10.012], [10.328, 1.296, 8.763], [8.047, 4.34, 6.383], [5.522, 2.658, 9.375], [7.188, 3.207, 7.105], [5.518, 9.542, 6.075], [3.542, 2.412, 21.814], [0.041, 0.942, 23.207], [1.814, 7.757, 17.562], [7.037, 2.412, 21.818], [5.286, 4.9, 23.584], [5.292, 7.341, 23.634], [6.118, 6.324, 16.112], [5.293, 10.149, 23.58], [0.24, 1.723, 17.6], [3.672, 3.634, 17.973], [4.375, 9.527, 17.718], [3.722, 10.379, 19.608], [0.445, 2.235, 11.204], [10.312, 5.102, 19.588], [0.038, 4.94, 21.626], [0.036, 7.663, 21.821], [0.046, 10.191, 21.622], [8.56, 9.349, 19.754], [1.794, 10.146, 23.578], [5.109, 7.374, 17.516], [3.538, 4.941, 21.628], [3.728, 4.963, 19.484], [0.039, 2.415, 21.82], [7.06, 4.716, 19.475], [2.009, 9.194, 19.621], [3.539, 7.661, 21.824], [8.787, 4.9, 23.582], [3.152, 6.69, 18.684], [7.043, 7.659, 21.815], [1.612, 3.145, 17.563], [9.02, 7.857, 18.454], [0.368, 6.904, 18.934], [1.793, 2.088, 23.63], [3.542, 0.942, 23.205], [5.265, 2.408, 17.466], [8.785, 7.344, 23.641], [3.471, 7.464, 16.342], [6.908, 3.826, 17.668], [8.814, 3.72, 20.001], [3.545, 10.186, 21.623], [7.04, 6.193, 23.211], [8.788, 3.53, 22.109], [5.331, 3.743, 20.047], [5.285, 3.437, 15.699], [10.487, 1.338, 14.221], [8.478, 6.215, 19.514], [7.038, 0.944, 23.209], [8.789, 8.78, 22.106], [2.633, 1.771, 10.68], [1.787, 4.896, 23.582], [8.793, 10.152, 23.574], [5.318, 9.013, 19.985], [7.052, 4.454, 15.654], [1.788, 8.777, 22.106], [5.345, 1.109, 19.202], [2.439, 1.29, 18.958], [1.789, 3.718, 15.76], [5.287, 2.093, 23.637], [5.288, 3.532, 22.109], [5.292, 8.778, 22.107], [1.783, 7.338, 23.636], [7.04, 10.189, 21.626], [0.034, 6.192, 23.212], [6.773, 10.083, 19.041], [1.71, 4.154, 19.705], [1.79, 3.53, 22.107], [3.536, 6.191, 23.214], [10.48, 8.991, 17.606], [8.787, 2.092, 23.636], [7.04, 4.937, 21.627], [0.851, 0.099, 18.432], [5.547, 6.038, 18.971], [1.473, 1.302, 11.254], [6.653, 10.025, 11.842], [3.555, 4.21, 12.922], [10.013, 0.201, 14.608], [7.632, 8.311, 15.046], [0.253, 3.533, 13.865], [3.537, 10.35, 16.941], [5.287, 2.44, 13.579], [8.914, 10.5, 15.484], [2.85, 5.768, 14.752], [6.993, 8.507, 17.748], [2.204, 9.905, 16.941], [7.636, 2.468, 15.125], [3.964, 1.065, 16.546], [10.449, 4.551, 17.63], [3.078, 4.979, 11.946], [8.887, 6.756, 16.752], [0.041, 9.485, 14.063]]}, "structure_after_r2SCAN": {"cell_angstrom": [10.5, 10.5, 29.0], "elements": "Si O O O O Si Si O O O Si O Si O O Si Si O Si Si O O O O O O O Si O O Si O O O O O O O Si O Si Si O O Si O Si O O O O Si O O O O Si O O O Si O O Si O O Si O O Si Si Si O Hf Hf O O O O O O O O Hf O Hf O O O O O Hf O Hf O Hf O O O O O Hf Hf O O Hf Hf O O O O O Hf Hf O O O O Hf Hf O O O O Hf Hf O O O O Hf Hf O O Hf Hf O Hf Hf O O O Hf O B O O B Sr Sr B Sr O Sr O O O O O B O O", "tags": "000001011011011100101010101100101100001101100101011011011110000110100100221222121111112221212121122121112212111222111122122112111222222112212211111111111111111111", "positions_angstrom": [[2.89, 8.423, 5.934], [7.888, 6.806, 6.282], [8.286, 2.009, 7.26], [9.665, 8.575, 5.786], [4.387, 8.602, 5.359], [7.948, 1.766, 15.408], [6.776, 9.222, 8.815], [4.346, 3.669, 9.784], [0.891, 6.15, 13.064], [8.072, 8.752, 7.952], [0.816, 9.451, 12.428], [1.373, 7.359, 15.778], [1.938, 3.24, 7.001], [7.136, 0.164, 9.384], [8.773, 6.89, 12.771], [8.899, 5.126, 9.985], [1.843, 8.073, 8.475], [3.144, 2.26, 6.521], [10.295, 6.756, 12.114], [1.388, 6.0, 6.476], [6.11, 2.01, 10.763], [4.971, 0.527, 5.769], [2.241, 8.705, 12.71], [1.742, 9.541, 5.577], [9.062, 3.508, 9.854], [8.966, 5.626, 8.47], [10.105, 5.807, 10.795], [7.376, 6.183, 12.313], [0.643, 9.047, 7.934], [0.4, 2.81, 6.697], [9.737, 2.08, 10.138], [2.182, 4.626, 6.238], [7.546, 5.54, 10.816], [6.921, 5.117, 13.384], [7.006, 9.18, 5.524], [5.868, 2.868, 6.213], [1.496, 6.551, 8.007], [10.315, 5.756, 6.178], [3.041, 8.05, 11.448], [6.426, 8.197, 9.979], [8.16, 8.385, 6.357], [7.17, 0.768, 10.861], [6.84, 1.081, 14.462], [10.125, 0.452, 6.306], [8.85, 5.644, 6.847], [2.306, 4.749, 10.846], [0.329, 9.528, 6.396], [2.25, 8.15, 10.031], [4.987, 1.571, 8.272], [8.694, 1.228, 11.068], [3.481, 6.56, 11.868], [9.874, 1.693, 7.278], [1.252, 0.183, 11.466], [4.382, 8.964, 11.384], [2.157, 7.042, 5.499], [6.351, 7.483, 12.444], [5.946, 8.669, 11.449], [9.533, 5.644, 15.168], [10.472, 8.326, 11.623], [5.635, 9.435, 7.689], [4.702, 1.822, 6.68], [6.578, 3.609, 8.574], [3.113, 8.473, 7.551], [10.448, 6.6, 16.08], [7.434, 1.805, 16.998], [1.97, 3.516, 8.586], [2.758, 3.469, 10.0], [10.328, 1.296, 8.763], [8.047, 4.34, 6.383], [5.518, 2.674, 9.366], [7.188, 3.207, 7.105], [5.518, 9.542, 6.075], [4.009, 3.598, 21.468], [0.508, 2.127, 22.861], [2.258, 8.724, 17.032], [7.504, 3.597, 21.472], [5.753, 6.085, 23.238], [5.759, 8.526, 23.288], [6.604, 7.164, 15.768], [5.76, 11.334, 23.234], [0.482, 2.69, 17.627], [4.05, 4.725, 17.676], [4.883, 10.456, 17.363], [4.145, 11.333, 19.264], [0.467, 2.39, 11.132], [10.759, 6.259, 19.255], [0.505, 6.125, 21.281], [0.503, 8.848, 21.475], [0.513, 11.376, 21.276], [9.117, 10.503, 19.292], [2.261, 11.331, 23.232], [5.56, 8.333, 17.07], [4.005, 6.126, 21.282], [4.16, 6.089, 19.148], [0.506, 3.6, 21.474], [7.516, 5.822, 19.149], [2.388, 10.281, 19.514], [4.006, 8.846, 21.478], [9.254, 6.085, 23.236], [3.6, 7.783, 18.251], [7.51, 8.844, 21.469], [1.966, 4.015, 17.511], [9.453, 8.939, 17.99], [0.833, 7.989, 18.486], [2.26, 3.273, 23.284], [4.009, 2.127, 22.859], [5.632, 3.458, 17.383], [9.252, 8.529, 23.296], [3.932, 8.379, 15.852], [7.302, 4.751, 17.446], [9.27, 4.874, 19.67], [4.012, 11.371, 21.277], [7.507, 7.378, 22.865], [9.255, 4.715, 21.763], [5.762, 4.833, 19.68], [5.742, 4.158, 15.515], [11.22, 1.556, 14.085], [8.924, 7.335, 19.098], [7.505, 2.129, 22.863], [9.256, 9.965, 21.76], [2.696, 1.979, 10.745], [2.254, 6.081, 23.236], [9.26, 11.338, 23.228], [5.76, 10.075, 19.674], [7.468, 5.184, 15.385], [2.256, 9.962, 21.76], [5.748, 2.098, 18.945], [2.85, 2.285, 18.582], [2.131, 4.337, 15.655], [5.754, 3.278, 23.291], [5.755, 4.717, 21.763], [5.759, 9.963, 21.762], [2.25, 8.523, 23.29], [7.507, 11.374, 21.28], [0.501, 7.377, 22.866], [7.229, 11.104, 18.693], [2.155, 5.248, 19.435], [2.257, 4.715, 21.761], [4.003, 7.376, 22.868], [10.98, 10.034, 17.177], [9.254, 3.278, 23.29], [7.507, 6.122, 21.281], [1.178, 1.022, 18.3], [5.972, 7.098, 18.603], [1.501, 1.477, 11.179], [6.723, 10.062, 11.876], [3.52, 4.424, 12.887], [10.366, 0.631, 14.392], [8.011, 9.069, 14.538], [0.352, 3.854, 14.082], [4.009, 11.296, 16.65], [5.037, 2.697, 13.828], [9.246, 11.199, 15.247], [3.25, 6.271, 14.579], [7.426, 9.47, 17.424], [2.686, 10.862, 16.736], [8.386, 3.276, 15.013], [4.427, 2.012, 16.25], [10.876, 5.58, 17.352], [3.086, 5.196, 11.903], [9.412, 7.845, 16.302], [-0.076, 9.834, 13.736]]}, "run_times": ["melt and quench of 2 cells with the learned potential PET-MAD, 64 runs (162 atoms): 2,868 to 6,389 s each on 4 vCPUs (AMD EPYC).", "r²SCAN relaxation, 128 runs (162 atoms): 114 to 1,656 s each on 16 vCPUs (AMD EPYC, Intel Xeon).", "HSE06 single point, 4 runs (162 atoms): 556 to 766 s each on 16 vCPUs (AMD EPYC, Intel Xeon)."]}